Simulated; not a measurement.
{"formula": "InP", "space_group": "F-43m", "property": "the optical frequencies, with the atoms that move in each", "method": {"name": "lattice dynamics at Γ, starting from the crystal as relaxed in PBE", "program": "our DFT code", "run_in": "PBE", "as_run": ["Our DFT code calculated the vibrations at Γ by perturbation theory in PBE, for the relaxed crystal."], "in_general": "The harmonic frequencies at the zone centre of the primitive cell are calculated in the ground state's own method and magnetic order, for a metal or an insulator. They leave out the longitudinal shift, anharmonicity and the rest of the zone, so they can't show that a crystal is stable. Against 15 or more crystals' measurements, r²SCAN's and HSE06's highest frequency was typically 2 or 3% off, more if soft. Our DFT code gives the force constants, or VASP the forces on displaced atoms, from which our own scripts take them. The scripts impose the crystal's symmetry and the acoustic sum rule, and find the modes."}, "notes": ["Our DFT code calculated the vibrations at Γ by perturbation theory in PBE, for the relaxed crystal."], "structure": {"cell": {"a": 5.959}, "sites": [["In", "4a", 0, 0, 0], ["P", "4c", 0.25, 0.25, 0.25]], "relaxed_in": "PBE", "starting_structure": "a measured one from the Crystallography Open Database"}, "values": {"lowest_optical_vibration_at_Γ_in_cm⁻¹": 284, "highest_vibration_at_Γ_without_the_longitudinal_shift_in_cm⁻¹": 284}, "notes_on_the_results": {"notes": ["Optical vibrations at Γ in cm⁻¹: 284 (×3). Its kinetic energy is 79% P and 21% In. In a polar crystal these are the transverse frequencies.", "Each element's frequency in cm⁻¹, if one of its atoms moved in every primitive cell, all in step, with the other atoms held, as a root mean square over sites and directions: In 131 and P 252. The root mean square of all the frequencies at Γ, with the three acoustic ones as zero, is 201 cm⁻¹."]}, "run_times": {"this_calculation": ["Our DFT code, PBE DFPT Γ-point phonons with their ground state (2 atoms, 9×9×9 k-mesh): 13 s on 4 vCPUs (Intel Xeon)."]}}